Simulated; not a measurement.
{"formula": "C6H10", "space_group": "P-1", "property": "effective masses", "method": {"name": "r²SCAN+rVV10 without spin–orbit coupling or phonons, as the bare bands' conductivity masses, averaged over each edge's carriers at 300 K", "program": "The DFT code and BoltzTraP2 26.3.1"}, "notes": ["A carrier's mass is the harmonic mean over directions.", "The distance to the next band is the least at one k-point, among the states within 0.1 eV of the edge.", "Values are capped at 50 mₑ. A heavier mass is only rough, and the interpolation's noise can make it far too light.", "Coordinates of k are in the reciprocal axes of the conventional cell.", "The remaining notes are on the crystal's structure and ground state.", "In a crystal of molecules, the gap in r²SCAN+rVV10 was typically 35 to 45% narrower than by G₀W₀ in our tests."], "values": {"electron_mass_mₑ": 3.4, "electron_masses_by_direction_mₑ": {"at 8° from b": 1.8, "at 20° from c": 5.4, "at 19° from the normal to the bc plane": 8.1}, "electron_density_of_states_mass_mₑ": 7.0, "effective_density_of_conduction_states_at_300_K_per_cm3": 4.7e+20, "conduction_bottom_at": "Γ", "distance_to_the_next_conduction_band_eV": 0.18, "hole_mass_mₑ": 4.2, "hole_masses_by_direction_mₑ": {"at 9° from [10−1]": 1.8, "at 21° from b": 7.8, "at 18° from [1−11]": "over 50"}, "hole_density_of_states_mass_mₑ": 8.0, "effective_density_of_valence_states_at_300_K_per_cm3": 5.7e+20, "valence_top_at": "zone-boundary point k = (0.5, 0, 0)", "distance_to_the_next_valence_band_eV": 0.28}, "structure": {"cell": {"a": 6.245, "b": 6.325, "c": 7.294, "alpha": 79.5, "beta": 71.09, "gamma": 61.66}, "sites": [["C", "2i", 0.0035, 0.4972, 0.2412], ["C", "2i", 0.0624, 0.2365, 0.2668], ["C", "2i", 0.167, 0.5793, 0.2347], ["C", "2i", 0.3129, 0.0804, 0.3176], ["C", "2i", 0.4328, 0.4178, 0.2449], ["C", "2i", 0.486, 0.8394, 0.8016], ["H", "2i", 0.0648, 0.1774, 0.133], ["H", "2i", 0.0925, 0.7853, 0.62], ["H", "2i", 0.1083, 0.7719, 0.2195], ["H", "2i", 0.1844, 0.3764, 0.7724], ["H", "2i", 0.2837, 0.098, 0.4715], ["H", "2i", 0.3023, 0.9598, 0.7749], ["H", "2i", 0.3755, 0.8907, 0.2968], ["H", "2i", 0.4473, 0.4212, 0.3907], ["H", "2i", 0.4374, 0.515, 0.8549], ["H", "2i", 0.4622, 0.8467, 0.9564]], "relaxed_in": "r²SCAN+rVV10", "starting_structure": "a measured one, of the deuterated compound, from the Crystallography Open Database"}, "ground_state": {"method": "r²SCAN+rVV10", "program": "dft", "energy_above_hull_meV_per_atom": 98, "magnetic_order": "none"}, "notes_on_the_results": {"notes": ["The conduction band comes within 0.02 eV of its bottom at the zone-boundary point k = (0.5, 0, 0) too.", "Holes, whose edge lies at the zone-boundary point k = (0.5, 0, 0): 1.76 mₑ at 9° from [10−1], 7.79 at 21° from b and 71 at 18° from [1−11], with a harmonic mean of 4.21. Their density-of-states mass, with all bands and valleys, is 8.01 mₑ. At the edge's own wavevector, the next band lies 0.49 eV lower. Among the states within 0.1 eV of the edge, that vertical distance falls to about 0.28 eV.", "The remaining notes are on the crystal's structure and ground state.", "Its volume ends 5% smaller than in the measured structure from which it began. The calculation leaves out thermal and zero-point expansion."], "on_the_method": {"known_error": "We have no test on crystals of molecules or on bands as narrow as its electrons' and holes', whose masses depend strongly on the functional, and whose real carriers often hop as small polarons."}}, "run_times": {"this_property": ["r²SCAN+rVV10 single point with band energies, 6 runs (32 atoms, 48 k-points): from 7 s (bands at 1 k-point) to 30 s (bands at 320 k-points) on 16 vCPUs, summing to 89 s.", "BoltzTraP2, band interpolation and Boltzmann transport (32 atoms, 4 bands, 646 irreducible k-points): 8 s on 4 vCPUs (Intel Xeon).", "Together these used 24 vCPU-minutes."]}}